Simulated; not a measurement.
{"formula": "TlIn2PaSe4", "space_group": "P2/m", "property": "plasma frequency and Fermi velocity", "method": {"name": "r²SCAN+rVV10", "program": "The DFT code and BoltzTraP2 26.3.1", "known_error": "In our tests on 28 metals, its plasma frequencies missed the measured ones by 13% in the median and were mostly too high, most of all in the magnets Fe and FeSn, at 1.7 and 2.6 times the measured."}, "notes": ["BoltzTraP2 interpolated the bands from 252 irreducible k-points. The sums over the Fermi surface are at 300 K, without spin–orbit coupling. The plasma frequency is Drude's, unscreened. All electrons are taken to have one mean free path λ, which isn't calculated. Correlations that make electrons heavier are left out.", "In reality an actinide's 5f bands are much changed by spin–orbit coupling and by correlation, which are left out, so these figures are only a rough guide wherever those bands reach the Fermi level.", "These are the figures of the magnetic order that is given, and can change much with that order.", "The remaining notes are on the crystal's structure and ground state.", "Few compounds of Pa have been made, so a missing competing phase is likelier than usual.", "A partly filled 5f shell has several states in r²SCAN, and a calculation can end in one that is up to 0.1 eV per atom above the lowest, with another gap and another ranking of the magnetic orders.", "r²SCAN puts the filled 5f levels of protactinium too high and the empty ones too low, which can close a gap, and then makes its magnetic order unreliable.", "r²SCAN+rVV10 can give a metal moments that are too large, or that the real one lacks, and can choose the wrong order."], "caution": "The crystal's structure or ground state is in some doubt; see the notes after the results.", "structure": {"cell": {"a": 7.485, "b": 4.075, "c": 7.889, "beta": 106.81}, "sites": [["Tl", "1a", 0, 0, 0], ["In", "1e", 0.5, 0.5, 0], ["In", "1g", 0.5, 0, 0.5], ["Pa", "1f", 0, 0.5, 0.5], ["Se", "2m", 0.2284, 0, 0.7109], ["Se", "2n", 0.2493, 0.5, 0.2927]], "relaxed_in": "r²SCAN+rVV10", "starting_structure": "a calculated one from the Alexandria database"}, "values": {"plasma_frequency_eV": 1.97, "rms_fermi_velocity_1e5_m_per_s": 3.33, "resistivity_times_mean_free_path_1e-16_ohm_m2": 45.0, "lowest_plasma_frequency_eV": 1.25, "highest_plasma_frequency_eV": 2.57, "resistivity_times_mean_free_path_along_best_axis_1e-16_ohm_m2": 26.1, "resistivity_times_mean_free_path_along_worst_axis_1e-16_ohm_m2": 101, "spin_polarisation_of_current_percent": -1}, "ground_state": {"method": "r²SCAN+rVV10", "program": "dft", "energy_above_hull_meV_per_atom": 104, "magnetic_order": "ferromagnetic", "kind_of_order_is_decided_in_this_method": false}, "notes_on_the_results": {"notes": ["The plasma frequency is 2.57 eV along b, 1.88 at 13° from the normal to the bc plane and 1.25 at 13° from c, with a root mean square of 1.97.", "The resistivity times λ is 26.1 × 10⁻¹⁶ Ω m² along b, 54.1 at 15° from the normal to the bc plane and 101 at 15° from c, with a harmonic mean of 45.0.", "The mean plasma frequency is 1.39 eV for the majority spin and 1.40 eV for the minority spin, which add in squares. In these sums the two spins have 0.22 and 0.17 states per eV and atom, with root-mean-square velocities of 3.11 and 3.60 × 10⁵ m/s. With one relaxation time, the current's spin polarisation is 1%, in favour of the minority spin.", "The remaining notes are on the crystal's structure and ground state.", "The ground state's moments on protactinium are the spins alone, without the orbital moments that spin–orbit coupling brings. The real moments on protactinium, and their order, may be quite different, or they may vanish.", "The magnetic order is undecided, since the lowest states are too close to rank with confidence."]}, "run_times": {"this_property": ["r²SCAN+rVV10 single point with band energies, 3 runs (8 atoms, 384 k-points, spin-polarised): from 23 s (bands at 252 k-points) to 57 s (bands at 320 k-points) on 16 vCPUs, summing to 2.2 min.", "BoltzTraP2, band interpolation and Boltzmann transport, 2 runs (8 atoms, 5 bands): 3 s (95 irreducible k-points) and 3 s (252 irreducible k-points) on 4 vCPUs (AMD EPYC).", "Together these used 36 vCPU-minutes."]}}